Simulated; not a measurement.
{"formula": "MnPt2Au", "space_group": "P4/mmm", "property": "relaxed structure and formation energy", "method": {"name": "r²SCAN", "program": "dft", "known_error": "On magnetic metals in our tests, it missed measured formation enthalpies by 0.08 eV per atom and volumes by 2% on average. Its competing phases and elements may have used any of our builds. Put on one zero, their energies agreed within 0.13 meV per atom in nine of ten, but about one magnetic run in fifty ended in another state."}, "notes": ["A learned potential took the relaxation's first steps, and DFT finished it. No distortion of lower symmetry was looked for, except any that an order of spins or orbitals brings, so the crystal may be unstable against one.", "The values with spin–orbit coupling rest on a further run, with no atom moved and the spins started along c. All the others leave it out.", "The hull is built from a list of measured and predicted phases of these elements, in the same method. Most of those were relaxed by a learned potential and then loosely by DFT, which in a few left the potential's cell as it was.", "In our tests the cohesive energies of 22 transition metals missed by 0.4 eV per atom on average, and a compound carries its elements' errors in proportion.", "The states at the Fermi level are averaged over about 0.1 eV.", "The formation energy is relative to antiferromagnetic δ-Mn (lower in r²SCAN than its usual form), fcc Pt and fcc Au.", "r²SCAN can give a metal moments that are too large, or that the real one lacks, and can choose the wrong order."], "caution": "Some of these results are doubtful; see the notes after them.", "structure": {"cell": {"a": 3.978, "c": 3.934}, "sites": [["Mn", "1a", 0, 0, 0], ["Pt", "2e", 0, 0.5, 0.5], ["Au", "1c", 0.5, 0.5, 0]], "relaxed_in": "r²SCAN", "before_relaxation": {"source": "a calculated one from the Alexandria database", "space_group": "P4/mmm", "cell": {"a": 4.004, "c": 3.961}, "sites": [["Mn", "1a", 0, 0, 0], ["Pt", "2e", 0, 0.5, 0.5], ["Au", "1c", 0.5, 0.5, 0]]}}, "values": {"formation_energy_eV_per_atom": -0.411, "energy_above_hull_meV_per_atom": 38, "cohesive_energy_eV_per_atom": 4.91, "band_gap_eV": 0.0, "states_at_fermi_level_per_eV_per_atom": 0.4, "unenhanced_sommerfeld_coefficient_mJ_per_K2_per_mol_of_atoms": 0.94, "density_g_per_cm3": 17.13, "volume_Å3_per_atom": 15.56, "magnetic_order": "ferromagnetic", "kind_of_order_is_decided_in_this_method": false, "net_moment_μB_per_formula_unit": 4.5, "formation_energy_with_spin_orbit_eV_per_atom": -0.403, "band_gap_with_spin_orbit_eV": 0.0, "states_at_fermi_level_with_spin_orbit_per_eV_per_atom": 0.42, "dimensions_of_bonding": 3, "is_polar": false, "nearest_neighbours_Å": {"Mn–Pt": 2.8, "Pt–Au": 2.8}, "neighbours": {"Mn": "8 Pt at 2.80 Å and 4 Au at 2.81 Å [cuboctahedron]", "Pt": "4 Mn at 2.80 Å, 4 Au at 2.80 Å and 4 Pt at 2.81 Å [cuboctahedron]", "Au": "8 Pt at 2.80 Å and 4 Mn at 2.81 Å [cuboctahedron]"}, "shortest_distances_of_other_pairs_Å": {"Mn–Mn": 3.93, "Au–Au": 3.93}, "lowest_mixture_of_other_formulas": [{"formula": "Mn3Pt5", "space_group": "Cmmm", "share_of_atoms": 0.5, "formation_energy_eV_per_atom": -0.642, "structure_is_by_analogy": true}, {"formula": "MnPt3", "space_group": "Pm-3m", "share_of_atoms": 0.25, "formation_energy_eV_per_atom": -0.515, "structure_is_from": "the Materials Project"}, {"formula": "Au", "share_of_atoms": 0.25}], "energy_above_that_mixture_meV_per_atom": 38}, "notes_on_the_results": {"notes": ["Another structure of this formula, one built by analogy with a form of MnPd₂Au, in space group Fm-3m, lies 136 meV per atom above the crystal.", "The magnetic order is undecided, since the lowest states are too close to rank with confidence."]}, "run_times": {"relaxation_and_ground_state": ["The learned potential PET-OMat, first guess at the structure, which DFT may not use (4 atoms): 10 s on 4 vCPUs (AMD EPYC).", "r²SCAN single point, 11 runs (spin-polarised): from 6 s (4 atoms, 128 k-points) to 28 s (8 atoms, 384 k-points, light settings) on 4 vCPUs (AMD EPYC), summing to 2.5 min.", "r²SCAN single point, 3 runs (spin-polarised): from 17 s (16 atoms, 192 k-points, light settings) to 24 s (8 atoms, 1,764 k-points) on 16 vCPUs (AMD EPYC), summing to 64 s.", "r²SCAN relaxation (4 atoms, 588 k-points, spin-polarised, 6 steps): 10 s on 4 vCPUs (AMD EPYC).", "r²SCAN relaxation, 3 runs (spin-polarised): from 18 s (4 atoms, 3,528 k-points, 6 steps) to 33 s (8 atoms, 1,764 k-points, 5 steps) on 16 vCPUs (AMD EPYC), summing to 76 s.", "r²SCAN single point with band energies (4 atoms, 3,528 k-points, bands at 307 k-points, spin-polarised): 15 s on 16 vCPUs (AMD EPYC).", "r²SCAN single point with density of states (4 atoms, 2,304 k-points, spin-polarised): 23 s on 4 vCPUs (AMD EPYC).", "r²SCAN+SOC single point with density of states (4 atoms, 2,304 k-points): 27 s on 16 vCPUs (AMD EPYC).", "Together these used 62 vCPU-minutes."]}}